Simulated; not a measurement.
{"formula": "GaS", "space_group": "P6_3/mmc", "property": "relaxed structure and ground state", "method": {"name": "vdW-DF-cx", "program": "VASP 6.6.1", "in_general": "The crystal is relaxed with density functional theory in VASP, a plane-wave PAW code, using vdW-DF-cx, a nonlocal van der Waals functional, with spin. DFT starts from a learned potential's guess (PET-MAD or PET-OMat) where that lies near the starting structure, and from the starting structure too where the guess goes far. A few collinear magnetic orders are tried wherever a moment survives, and the relaxation keeps the starting symmetry unless such an order lowers it. All this is at 0 K, for perfectly ordered crystals, without zero-point energy, spin–orbit coupling or a Hubbard U. VASP gives the energies, forces and stresses, and our own optimiser moves the atoms and the cell, with the stress corrected for the finite cutoff."}, "structure": {"cell": {"a": 3.583, "c": 15.537}, "sites": [["Ga", "4f", "1/3", "2/3", 0.1714], ["S", "4f", "1/3", "2/3", 0.6008]], "relaxed_in": "vdW-DF-cx", "starting_structure": "a measured one from the Crystallography Open Database", "before_relaxation": {"space_group": "P6_3/mmc", "cell": {"a": 3.585, "c": 15.5}, "sites": [["Ga", "4f", "1/3", "2/3", 0.17], ["S", "4f", "1/3", "2/3", 0.6]]}}, "values": {"volume_Å3_per_atom": 21.6, "density_g_per_cm3": 3.91, "formation_energy_eV_per_atom": -0.672, "band_gap_eV": 1.57, "least_direct_gap_eV": 1.7, "magnetic_order": "none"}, "measured": ["Measured at an unlisted temperature: a = 3.585 Å and c = 15.500 Å (Wyckoff, Crystal Structures, volume 1, 1963; COD 9008966). The relaxed volume is 0.1% larger. In the measured cell, the relaxed fractional coordinates put every atom within 0.03 Å of its measured place."], "notes_on_the_results": {"notes": ["Relaxed GaS: space group P6_3/mmc, 8 atoms in the primitive cell, 21.60 Å³ per atom, 3.91 g/cm³", "Neighbours: Ga has 3 S at 2.34 Å and 1 Ga at 2.44 Å [GaS₃, with angles of 100°]. S has 3 Ga at 2.34 Å.", "The strongest bonds, judged by their lengths, form layers, and the shortest contact between those is S–S at 3.76 Å.", "Formation energy: −0.672 eV per atom, from α-Ga (space group Cmce) and orthorhombic S₈ (space group Fddd).", "Magnetism: no moments survive from a start with parallel spins.", "Band gap (vdW-DF-cx): 1.57 eV, indirect, from Γ to M. The least direct gap is 1.70 eV, at Γ."]}, "run_times": {"this_calculation": ["VASP, vdW-DF-cx single point (8 atoms, 50 k-points, spin-polarised, light settings): 36 s on 16 vCPUs (AMD EPYC).", "The learned potential PET-OMat, finite-difference Hessian to precondition DFT's relaxation, 2 runs (8 atoms): 8 to 9 s each on 4 vCPUs (AMD EPYC).", "VASP, vdW-DF-cx relaxation, 2 runs (8 atoms): 95 s (50 k-points, 5 steps) and 1.7 min (162 k-points, 3 steps) on 16 vCPUs.", "VASP, vdW-DF-cx single point with band energies (8 atoms, 98 k-points, bands at 61 k-points): 76 s on 16 vCPUs (AMD EPYC).", "Together these used 84 vCPU-minutes."]}}